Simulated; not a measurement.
{"formula": "CsAgTeS3", "space_group": "P2_1/c", "property": "effective masses", "method": {"name": "r²SCAN+rVV10 without spin–orbit coupling or phonons, as the bare bands' conductivity masses, averaged over each edge's carriers at 300 K", "program": "The DFT code and BoltzTraP2 26.3.1", "known_error": "In our tests against HSE06 with spin–orbit coupling, r²SCAN's mean masses were 8% off for the electrons of 12 semiconductors and 13% off for the holes of nine, which were mostly too light."}, "notes": ["A carrier's mass is the harmonic mean over directions.", "The distance to the next band is the least at one k-point, among the states within 0.1 eV of the edge.", "Spin–orbit coupling on its heavy atoms can change the masses markedly.", "Coordinates of k are in the reciprocal axes of the conventional cell.", "The remaining notes are on the crystal's structure and ground state.", "r²SCAN+rVV10 puts Cu's and Ag's filled d levels too high, so such a compound's gap is typically 0.6 to 1.1 eV too narrow, and can close."], "caution": "Some of these results are doubtful; see the notes after them.", "structure": {"cell": {"a": 7.827, "b": 10.795, "c": 8.571, "beta": 106.09}, "sites": [["Cs", "4e", 0.0099, 0.2329, 0.3824], ["Ag", "4e", 0.4248, 0.7464, 0.4787], ["Te", "4e", 0.42, 0.0074, 0.2289], ["S", "4e", 0.2433, 0.5532, 0.9012], ["S", "4e", 0.2431, 0.5461, 0.4661], ["S", "4e", 0.3772, 0.2269, 0.2223]], "relaxed_in": "r²SCAN+rVV10", "starting_structure": "a calculated one from the Materials Cloud three-dimensional crystals database, as copied in the data set Massive Atomic Diversity"}, "values": {"electron_mass_mₑ": 1.4, "electron_masses_by_direction_mₑ": {"along b": 0.58, "at 10° from c": 3.2, "at 10° from the normal to the bc plane": 13}, "electron_density_of_states_mass_mₑ": 3.1, "effective_density_of_conduction_states_at_300_K_per_cm3": 1.4e+20, "conduction_bottom_at": "Γ", "distance_to_the_next_conduction_band_eV": 0.02, "hole_mass_mₑ": 1.6, "hole_masses_by_direction_mₑ": {"along c": 0.82, "along b": 1.9, "normal to the bc plane": 10}, "hole_density_of_states_mass_mₑ": 2.5, "effective_density_of_valence_states_at_300_K_per_cm3": 1e+20, "valence_top_at": "Γ", "distance_to_the_next_valence_band_eV": 0.0}, "ground_state": {"method": "r²SCAN+rVV10", "program": "dft", "energy_above_hull_meV_per_atom": 0, "magnetic_order": "none"}, "notes_on_the_results": {"notes": ["With spin–orbit coupling the conduction bottom is at a point near k = (0.5, 0.08, 0), so the electrons' masses may differ from these."]}, "run_times": {"this_property": ["r²SCAN+rVV10 single point with band energies, 6 runs (24 atoms, 16 k-points): from 24 s (bands at 32 k-points) to 97 s (bands at 320 k-points) on 16 vCPUs (AMD EPYC), summing to 5.7 min.", "BoltzTraP2, band interpolation and Boltzmann transport (24 atoms, 12 bands, 598 irreducible k-points): 27 s on 4 vCPUs (AMD EPYC).", "Together these used 93 vCPU-minutes."]}}